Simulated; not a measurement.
{"formula": "Ni2CuZn3", "space_group": "P4/mmm", "property": "surface energy and work function", "of": {"face": "(1 0 0)", "termination": "half a plane of Ni2Cu, with 3 Zn at 1.34 Å beneath it as cut"}, "method": {"name": "r²SCAN on a slab", "program": "dft", "known_error": "In our r²SCAN tests, work functions were 0.2 eV too low on average and up to 0.7 (37 faces of 16 crystals), and five elements' mean surface energies within 21% of measurement; compounds' are untested."}, "notes": ["The slab has no spin, so any moment that Ni would take up at the face is left out.", "The surface stress is rough: in our test on one face of a metal, it went from 0.8 to 1.9 N/m with the mesh and the thickness.", "The cut leaves half of one plane on each side, and a face that ends in a whole plane can have very different values.", "The slab is bare and stoichiometric. A learned potential (PET-OMat) chose its cut and starting positions, from which r²SCAN relaxed it. A reconstruction may have been missed, and no other thickness was tried."], "values": {"surface_energy_J_per_m2": 1.82, "work_function_eV": 4.23, "tensile_surface_stress_averaged_over_directions_N_per_m": 2.1, "outer_atoms_move_out_from_slab_middle_A": {"Ni": -0.3, "Cu": -0.3}}, "structure": {"cell": {"a": 2.689, "c": 9.846}, "sites": [["Ni", "2g", 0, 0, 0.3377], ["Cu", "1a", 0, 0, 0], ["Zn", "1d", 0.5, 0.5, 0.5], ["Zn", "2h", 0.5, 0.5, 0.1757]], "relaxed_in": "r²SCAN", "starting_structure": "a calculated one from the Alexandria database", "slab": {"atoms": 60, "thickness_A": 13.4, "surface_cell": {"a": 2.69, "b": 19.69, "gamma": 90.0}}}, "ground_state": {"method": "r²SCAN", "program": "dft", "energy_above_hull_meV_per_atom": 3, "magnetic_order": "none"}, "notes_on_the_results": {"notes": ["The cut breaks 30.2 Ni–Zn (2.48 Å), 15.1 Cu–Zn (2.57 Å), 11.3 Zn–Zn (2.69 Å), 7.6 Ni–Ni (2.69 Å) and 3.8 Cu–Cu (2.69 Å) bonds per nm², for the two new faces together.", "Another cut of this face gives 1.92 J/m², as the mean of its two sides.", "Another cut of this face gives 1.89 J/m²."]}, "run_times": {"this_property": ["The learned potential PET-OMat, first guess at the structure, which DFT may not use (6 atoms): 7 s on 4 vCPUs (AMD EPYC).", "The learned potential PET-OMat, screening and relaxations of candidate slabs, 3 runs (at most 112 atoms): from 35 s (1 face) to 3.0 min (14 faces) on 16 vCPUs, summing to 5.3 min.", "r²SCAN relaxation in a fixed cell, 5 runs (cell with vacuum): from 29 s (12 atoms, 196 k-points, 4 steps) to 2.5 min (60 atoms, 28 k-points, 5 steps) on 16 vCPUs (Intel Xeon), summing to 7.2 min.", "r²SCAN single point, 4 runs: from 28 s (6 atoms, 3,087 k-points) to 1.8 min (6 atoms, 3,150 k-points) on 4 vCPUs (Intel Xeon), summing to 5.0 min.", "r²SCAN single point, 5 runs: from 30 s (12 atoms, 1,575 k-points) to 1.8 min (60 atoms, 63 k-points, cell with vacuum) on 16 vCPUs (Intel Xeon), summing to 6.2 min.", "Together these used 5.3 vCPU-hours.", "These runs were for 5 cuts of its faces together."]}}